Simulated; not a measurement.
{"formula": "Na", "space_group": "Im-3m", "property": "relaxed structure and formation energy", "method": {"name": "r²SCAN", "program": "dft", "known_error": "On elements in our tests, it missed measured volumes by 1.5% on average. Its competing phases and elements may have used one too. Put on one zero, their energies agreed within 0.13 meV per atom in nine of ten, but about one magnetic run in fifty ended in another state."}, "notes": ["A learned potential took the relaxation's first steps, and DFT finished it. No distortion of lower symmetry was looked for, except any that an order of spins or orbitals brings, so the crystal may be unstable against one.", "The hull is built from a list of measured and predicted phases of these elements, in the same method. Most of those were relaxed by a learned potential and then loosely by DFT, which in a few left the potential's cell as it was.", "The states at the Fermi level are averaged over about 0.1 eV.", "The formation energy is relative to bcc Na."], "values": {"formation_energy_eV_per_atom": 0.0, "energy_above_hull_meV_per_atom": 0, "cohesive_energy_eV_per_atom": 1.08, "band_gap_eV": 0.0, "states_at_fermi_level_per_eV_per_atom": 0.45, "unenhanced_sommerfeld_coefficient_mJ_per_K2_per_mol_of_atoms": 1.05, "density_g_per_cm3": 1.01, "volume_Å3_per_atom": 37.67, "magnetic_order": "none", "dimensions_of_bonding": 3, "is_polar": false, "nearest_neighbours_Å": {"Na–Na": 3.66}, "neighbours": {"Na": "8 Na at 3.66 Å [cube]"}}, "measured": ["Measured at 78 K: a = 4.235 Å (Barrett, Acta Crystallographica, 1956; COD 9011002). The relaxed volume is 0.8% smaller.", "The measured cohesive energy is 1.12 eV per atom, with the zero-point energy taken out (quoted by Jana and Śmiga, arXiv:2611.38481, 2026).", "The measured bulk modulus is 6.7 GPa, from single-crystal elastic constants (assessed by Chen and Sundman, Acta Materialia, 2001).", "The measured isotropic shear modulus is 2.1 GPa, a Voigt–Reuss–Hill average, from single-crystal elastic constants (assessed by Chen and Sundman, Acta Materialia, 2001).", "The measured isotropic Poisson's ratio is 0.361, a Voigt–Reuss–Hill average, from single-crystal elastic constants (assessed by Chen and Sundman, Acta Materialia, 2001).", "The measured Debye temperature is about 152 K, from the low-temperature heat capacity, on a sample partly transformed to the h.c.p. phase (Filby and Martin, Proceedings of the Royal Society of London, Series A, 1963).", "The measured melting point is 371 K (quoted by Borchert et al., Inorganic Chemistry, 2026).", "The measured heat capacity is 28.2 J/(K·mol of atoms), at 298 K (quoted by the CRC Handbook of Chemistry and Physics, 2000).", "The measured standard entropy is 51.3 J/(K·mol of atoms), at 298 K (quoted by the CRC Handbook of Chemistry and Physics, 2000).", "The measured linear thermal expansion is 68.8 × 10⁻⁶/K, at 293 K (assessed by Corruccini and Gniewek, NBS Monograph 29, 1961).", "The measured Grüneisen parameter is 1.24, at 295 K, from piston-displacement equations of state (Anderson and Swenson, Physical Review B, 1983).", "The measured resistivity is 4.77 μΩ cm, at 293 K (quoted by Wikipedia).", "The measured plasma energy is 5.7 eV, by fitting optical data (quoted by Prandini et al., arXiv:1906.06942, 2019).", "The measured work function is 2.75 eV, on a polycrystal (quoted by Sheekhoon et al., arXiv:2602.15426, 2026).", "The measured change of volume on melting is 2.7% (quoted by Burakovsky et al., arXiv:cond-mat/0004011, 2000).", "The measured mean surface energy is 0.234 J/m², estimated from the liquid's surface energy at the melting point (quoted by Seymour et al., ChemSusChem, 2023).", "The measured elastic constants are C₁₁ = 7.69 GPa, C₁₂ = 6.47 GPa and C₄₄ = 4.31 GPa, at room temperature, on a single crystal (quoted by Yousefpour and Bhattacharya, arXiv:2612.09144, 2026).", "Zero-point motion, which a calculated cohesive energy leaves out, lowers the real one.", "Measured: Sommerfeld coefficient 1.37 mJ/(K²·mol of atoms) (low-temperature specific heat).", "Measured: Sommerfeld coefficient 1.38 mJ/(K²·mol of atoms) (bcc).", "Measured: Sommerfeld coefficient 1.4 mJ/(K²·mol of atoms) (bcc).", "Measured: band gap 0 eV (bcc, a metal, no gap).", "Measured: cohesive energy 108.4 kJ/mol (enthalpy of sublimation).", "Measured: cohesive energy 1.13 eV per atom (bcc).", "Measured: density 0.968 g/cm³ (near STP).", "Measured: density 0.97 g/cm³ (bcc).", "Measured: volume 39.49 Å³/atom (293 K, diffraction).", "Measured: volume 37.98 Å³/atom (78 K, diffraction)."], "structure": {"cell": {"a": 4.224}, "sites": [["Na", "2a", 0, 0, 0]], "relaxed_in": "r²SCAN", "before_relaxation": {"source": "a measured one from the Crystallography Open Database", "space_group": "Im-3m", "cell": {"a": 4.235}, "sites": [["Na", "2a", 0, 0, 0]]}}, "notes_on_the_results": {"notes": ["Another structure of this formula, one from the Materials Project in space group P6_3/mmc, is level with the crystal, and has nearly the same volume.", "The relaxed crystal is itself among the listed phases, one from the Materials Project, and the Materials Project or the COD lists a sample in its space group.", "No moments survive from a start with parallel spins. The first, coarse run had moments, which died in the relaxation."]}, "run_times": {"relaxation_and_ground_state": ["r²SCAN single point (1 atom, 6×6×6 k-mesh, spin-polarised): 4 s on 4 vCPUs (AMD EPYC).", "r²SCAN relaxation, 3 runs (1 atom): from 5 s to 7 s (both of those: 14×14×14 k-mesh, spin-polarised, 4 steps) on 4 vCPUs (AMD EPYC), summing to 17 s.", "r²SCAN single point with band energies (1 atom, 11×11×11 k-mesh, bands at 198 k-points): 3 s on 4 vCPUs (Intel Xeon).", "Together these used 96 vCPU-seconds."]}}